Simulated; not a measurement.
{"formula": "BaY2MgO5", "space_group": "Immm", "property": "effective masses", "method": {"name": "r²SCAN without spin–orbit coupling or phonons, as the bare bands' conductivity masses, averaged over each edge's carriers at 300 K", "program": "The DFT code and BoltzTraP2 26.3.1", "known_error": "In our tests against HSE06 with spin–orbit coupling, r²SCAN's mean masses were 8% off for the electrons of 12 semiconductors and 13% off for the holes of nine, which were mostly too light."}, "notes": ["A carrier's mass is the harmonic mean over directions.", "The distance to the next band is the least at one k-point, among the states within 0.1 eV of the edge.", "Coordinates of k are in the reciprocal axes of the conventional cell.", "The remaining notes are on the crystal's structure and ground state.", "The gap in r²SCAN is typically 20 to 30% too narrow, by our tests."], "structure": {"cell": {"a": 3.769, "b": 5.78, "c": 11.361}, "sites": [["Ba", "2a", 0, 0, 0], ["Y", "4j", 0.5, 0, 0.2953], ["Mg", "2c", 0.5, 0.5, 0], ["O", "2d", 0.5, 0, 0.5], ["O", "8l", 0, 0.2398, 0.3514]], "relaxed_in": "r²SCAN", "starting_structure": "a calculated one, made by putting other elements into a structure from the Materials Project or the Crystallography Open Database and relaxing it with the learned potential PET-OMat"}, "values": {"electron_mass_mₑ": 0.77, "electron_masses_by_direction_mₑ": {"along c": 0.54, "along a": 0.96, "along b": 0.98}, "electron_density_of_states_mass_mₑ": 0.77, "effective_density_of_conduction_states_at_300_K_per_cm3": 1.7e+19, "conduction_bottom_at": "zone-boundary point k = (0, 0, 1)", "distance_to_the_next_conduction_band_eV": 2.23, "hole_mass_mₑ": 2.2, "hole_masses_by_direction_mₑ": {"along b": 0.88, "along a": 7.5, "along c": 11}, "hole_density_of_states_mass_mₑ": 7.6, "effective_density_of_valence_states_at_300_K_per_cm3": 5.2e+20, "valence_top_at": "zone-boundary point k = (0, 0, 1)", "distance_to_the_next_valence_band_eV": 0.0}, "ground_state": {"method": "r²SCAN", "program": "dft", "energy_above_hull_meV_per_atom": 21, "magnetic_order": "none"}, "run_times": {"this_property": ["r²SCAN single point with band energies, 2 runs (9 atoms, 64 k-points): 7 s (bands at 16 k-points) and 12 s (bands at 77 k-points) on 4 vCPUs (AMD EPYC).", "r²SCAN single point with band energies, 4 runs (9 atoms, 64 k-points): from 7 s to 11 s (both of those: bands at 320 k-points) on 16 vCPUs (AMD EPYC), summing to 37 s.", "BoltzTraP2, band interpolation and Boltzmann transport (9 atoms, 6 bands, 591 irreducible k-points): 30 s on 4 vCPUs (Intel Xeon).", "Together these used 13 vCPU-minutes."]}}